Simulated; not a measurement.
{"formula": "BaIn4", "space_group": "I4/mmm", "property": "dilute substitutional solute", "of": {"solute": "Sn"}, "method": {"name": "r²SCAN supercell, relaxed in a fixed cell and corrected for its strain", "program": "our DFT code", "known_error": "In pure non-magnetic metals, plain r²SCAN missed 22 measured heats of solution by 0.13 eV on average and up to 0.5, 32 changes of volume by 0.6 Å³ and up to 3.8, with transition metals' the worst, and 18 bindings with a vacancy by 0.07 eV and up to 0.2, and all three heats at saturation were 0.3 to 0.7 eV too high; no compound was checked."}, "notes": ["One atom of Sn took the place of one of In or Ba in a supercell of 50 atoms that repeats every 11.2 Å, and the atoms were relaxed in the fixed cell. Each of three unlike sites was calculated.", "An element's sites are numbered in the order in which the structure lists them."], "caution": "Some of these results are doubtful; see the notes after them.", "values": {"replaces": "In", "site": ["In", "4e", 0, 0, 0.3828], "heat_of_solution_from_its_element_eV": -0.11, "chemical_potential_of_the_replaced_atom_for_that_heat_from_its_element_eV": -0.3, "heat_of_solution_at_saturation_eV": 0.07, "change_of_volume_Å3_per_solute_atom": 4.0}, "structure": {"cell": {"a": 5.006, "c": 12.103}, "sites": [["Ba", "2a", 0, 0, 0], ["In", "4d", 0, 0.5, 0.25], ["In", "4e", 0, 0, 0.3828]], "relaxed_in": "r²SCAN", "starting_structure": "a calculated one from the Materials Project"}, "ground_state": {"method": "r²SCAN", "program": "our DFT code", "energy_above_hull_meV_per_atom": 0, "magnetic_order": "none"}, "repeats": [{"of": "a solute", "report": ["Sn as a solute, by VASP in r²SCAN, with the atoms where our DFT code left them, and our DFT code's values in brackets: its heat of solution is −0.11 eV (−0.11), its heat at saturation is 0.07 eV (0.07) and it changes the volume by 3.9 Å³ (4.0).", "Only the sites that gave those values were repeated. The repeat keeps the first calculation's atoms and supercell, so it doesn't show whether a lower form was missed, or test the supercell's size. It takes the first calculation's corrections for finer k-points and for the cell's swelling, its bulk modulus, and its chemical potentials as counted from the elements."], "run_times": {"this_calculation": ["Our DFT code, r²SCAN single point (5 atoms, 120 k-points): 9 s on 4 vCPUs (AMD EPYC)."]}}], "notes_on_the_results": {"notes": ["Its heat of solution on In2 is −0.11 eV, counted from grey Sn (space group Fd-3m), so dissolving it gives off heat. That is for the growth of the host that favours the solute most, with a chemical potential, counted from the element at 0 K, of −0.30 eV for In, in equilibrium with solid BaIn₂ from the Materials Project. The heat would be −0.09 eV on In1 and 0.89 eV on Ba, in the growth that favours each. So those differences needn't be site preferences. The Sn prefers the site of In2 to that of Ba by 2.14 eV where the host is grown poorest in In, and the site of In2 to that of Ba by 0.71 eV where it is poorest in Ba. At saturation the heat on In2 is 0.07 eV, with chemical potentials, counted from the elements at 0 K, of 0.00 eV for Sn and −0.12 eV for In, in equilibrium with elemental Sn and solid BaSn₂ from the Materials Project. The higher the heat at saturation, the less dissolves. r²SCAN puts grey tin about 0.1 eV too low beside the metal, which raises a heat that is counted from it.", "With the Sn on In2, relaxing moves the nearest atoms: 5 In by 0.04 Å outwards. The Sn stays on the site, and as nearest neighbours has 5 In at 2.89 to 3.01 Å. By the cell's stress and the host's bulk modulus, each atom of Sn would swell the crystal by 4.0 Å³, or 13% of a mean atom's volume. This state has no moments, and no run started with one on the solute.", "On In1 the Sn would change the volume by +3.2 Å³, and has 8 In at 3.00 to 3.59 Å. On Ba it would change the volume by +1.3 Å³, ends 1.10 Å off the site, and has 6 In at 3.19 to 3.39 Å.", "No site between the atoms was calculated. Each cell was relaxed again after the Sn had been pushed 0.3 Å off its place, so that no symmetry could hold it. That lowered the cell's energy by 0.37 eV for the lone Sn on Ba, and the results above are for that form. A lower form may still have been missed. Zero-point motion and the entropy of vibrations are left out.", "The remaining notes are on the crystal's structure and ground state.", "Learned potentials relaxed some other structures of this formula and put them higher, and DFT didn't calculate them, so one may still be lower."]}, "run_times": {"this_property": ["Our DFT code, r²SCAN single point, 11 runs: from 19 s (5 atoms, 960 k-points) to 4.3 min (50 atoms, 96 k-points) on 16 vCPUs (AMD EPYC), summing to 29 min.", "Our DFT code, r²SCAN relaxation in a fixed cell, 10 runs (50 atoms, 12 k-points): from 35 s (4 steps) to 84 s (8 steps) on 16 vCPUs (AMD EPYC), summing to 9.7 min.", "Its runs, timed or not, include those on the perfect crystal, but not any shared ones behind its elements' energies and its competing phases."]}}